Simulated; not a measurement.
{"formula": "TiCu3Ga", "space_group": "Cmcm", "property": "electric field gradients and quadrupole couplings", "method": {"name": "r²SCAN", "program": "dft", "known_error": "In our tests on 74 crystals, 83 quadrupole couplings of various elements lay typically 10% from the measured ones, and within 25% four times in five, though small ones can be far off."}, "notes": ["The gradients are for atoms at rest. Vzz is the tensor's principal value of largest size. A coupling is the size of eQVzz/h, for the isotope's tabulated quadrupole moment Q (Stone, IAEA, INDC(NDS)-0833, 2021). A site's number counts its element's sites in the structure's order."], "caution": "Some of these results are doubtful; see the notes after them.", "values": {"sites": {"Ti": {"Vzz_1e21_V_per_m2": 0.12, "asymmetry": 0.25, "isotope": "49Ti", "quadrupole_coupling_size_MHz": 0.746, "highest_NQR_line_MHz": 0.159}, "Cu1": {"Vzz_1e21_V_per_m2": 1.42, "asymmetry": 0.31, "Vzz_axis": "along b", "isotope": "63Cu", "quadrupole_coupling_size_MHz": 7.58, "highest_NQR_line_MHz": 3.85}, "Cu2": {"Vzz_1e21_V_per_m2": 1.03, "asymmetry": 0.25, "Vzz_axis": "along b", "isotope": "63Cu", "quadrupole_coupling_size_MHz": 5.49, "highest_NQR_line_MHz": 2.78}, "Cu3": {"Vzz_1e21_V_per_m2": 0.75, "asymmetry": 0.78, "Vzz_axis": "along c", "isotope": "63Cu", "quadrupole_coupling_size_MHz": 4.0, "highest_NQR_line_MHz": 2.19}, "Ga": {"Vzz_1e21_V_per_m2": 4.05, "asymmetry": 0.33, "isotope": "69Ga", "quadrupole_coupling_size_MHz": 16.8, "highest_NQR_line_MHz": 8.53}}}, "structure": {"cell": {"a": 4.093, "b": 15.337, "c": 4.122}, "sites": [["Ti", "4c", 0, 0.1483, 0.25], ["Cu", "4c", 0, 0.545, 0.25], ["Cu", "4c", 0, 0.7514, 0.25], ["Cu", "4c", 0, 0.9545, 0.25], ["Ga", "4c", 0, 0.3527, 0.25]], "relaxed_in": "r²SCAN", "starting_structure": "a calculated one from the Alexandria database"}, "ground_state": {"method": "r²SCAN", "program": "dft", "energy_above_hull_meV_per_atom": 41, "magnetic_order": "none"}, "notes_on_the_results": {"notes": ["By Löwdin's projections, Cu1's d orbitals hold 9.72 electrons, and dxy + dx²−y² − (dxz + dyz)/2 − dz² is +0.01, with z along the axis of Vzz; Cu2's d orbitals hold 9.68 electrons, and dxy + dx²−y² − (dxz + dyz)/2 − dz² is +0.01, with z along the axis of Vzz; Cu3's d orbitals hold 9.71 electrons, and dxy + dx²−y² − (dxz + dyz)/2 − dz² is +0.01, with z along the axis of Vzz. These counts move charge from anions to cations, so they compare only between sites with like neighbours, and to about 0.03 electron. A positive imbalance makes Vzz more positive, but uneven p orbitals, which aren't counted, often outweigh it.", "At Ti and Ga, a coarser mesh of k-points may change the gradient by up to a quarter, or by 0.04 × 10²¹ V/m² where it is small."]}, "run_times": {"this_property": ["r²SCAN single point with electric field gradients, 2 runs (10 atoms): 29 s (1,728 k-points) and 41 s (2,940 k-points) on 16 vCPUs (AMD EPYC).", "r²SCAN single point (10 atoms, 672 k-points): 46 s on 4 vCPUs (Intel Xeon).", "Together these used 22 vCPU-minutes."]}}